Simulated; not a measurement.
{"formula": "MnCu8Ga2", "space_group": "C2/m", "property": "magnetic ground state among collinear orders", "method": {"name": "r²SCAN", "program": "dft", "known_error": "On metals of V to Ni other than oxides and halides in our tests, it told rightly whether a magnet has a net moment or is an antiferromagnet in 82 of 96, made strong magnets' net moments 14% too large on average, and gave moments to 13 of 22 that have no magnetic order. Its competing phases and elements may have used any of our builds. Put on one zero, their energies agreed within 0.13 meV per atom in nine of ten, but about one magnetic run in fifty ended in another state."}, "notes": ["The moments are spins alone, and a site's is that within a sphere whose radius is about 0.4 of its atom's shortest bond.", "A label such as Cu3 counts that element's sites, in the structure's order.", "Plain r²SCAN's moments in the antiferromagnetic metals that we tested were about right where the measured ones are large, but 1 to 2 μB too high where those are about 2 μB or less. Plain r²SCAN also gives moments, small or large, to many metals that have no magnetic order."], "caution": "Some of these results are doubtful; see the notes after them.", "structure": {"cell": {"a": 13.003, "b": 3.73, "c": 5.86, "beta": 107.44}, "sites": [["Mn", "2a", 0, 0, 0], ["Cu", "4i", 0.0913, 0, 0.4602], ["Cu", "4i", 0.1807, 0, 0.9121], ["Cu", "4i", 0.3621, 0, 0.8095], ["Cu", "4i", 0.4559, 0, 0.2734], ["Ga", "4i", 0.2753, 0, 0.3483]], "relaxed_in": "r²SCAN", "starting_structure": "a calculated one from the Alexandria database"}, "values": {"magnetic_order": "antiferromagnetic", "kind_of_order_is_decided_in_this_method": true, "net_moment_μB_per_formula_unit": 0.0, "site_moments_μB": {"Mn": [3.92, -3.92], "Cu3": [0.05, -0.05], "Cu4": [0.05, -0.05]}, "list_of_orders": [{"order": "the ground state's order (spins opposed in none of the Mn–Mn pairs at 3.72 Å, all at 5.88 Å and none at 6.76 Å)", "energy_meV_per_magnetic_atom": -4.8}, {"order": "parallel spins", "energy_meV_per_magnetic_atom": 0}, {"order": "spins opposed in none of the Mn–Mn pairs at 3.72 Å, none at 5.88 Å and all at 6.76 Å", "energy_meV_per_magnetic_atom": 2.4}, {"order": "spins opposed in half of the Mn–Mn pairs at 3.72 Å, all at 5.88 Å and 1/4 at 6.76 Å", "energy_meV_per_magnetic_atom": 4.8}, {"order": "spins opposed in all of the Mn–Mn pairs at 3.72 Å, all at 5.88 Å and half at 6.76 Å", "energy_meV_per_magnetic_atom": 20}]}, "ground_state": {"method": "r²SCAN", "program": "dft", "energy_above_hull_meV_per_atom": 46}, "notes_on_the_results": {"notes": ["By their coarse meshes of k-points, the list's energies can be several meV off.", "Spins are parallel out to 3.73 Å, and opposed in all of the Mn–Mn pairs at 5.86 Å and in none at 6.76 Å. The spins form alternating (001) layers, 5.6 Å apart.", "This is the lowest state found from eight collinear starts. The list's distances and energies, per Mn, are from rougher runs with fewer k-points, on the structure relaxed from parallel spins. With the two compared states relaxed and with the full k-points, this state lies 7.7 meV per Mn below parallel spins. The list leaves out further states, from +19.2 up."]}}